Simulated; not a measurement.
{"formula": "Np2AsH2Se", "space_group": "P-3m1", "property": "a calculation that gave no result", "of": {"calculation": "a calculation of field gradients", "settings": {"element": "As", "spin_orbit": false}}, "method": {"name": "a calculation of field gradients, for the crystal as relaxed in r²SCAN", "program": "dft"}, "notes": ["The remaining notes are on the crystal's structure and ground state.", "A partly filled 5f shell has several states in r²SCAN, and a calculation can end in one that is up to 0.1 eV per atom above the lowest, with another gap and another ranking of the magnetic orders. In our tests, r²SCAN's volumes for metals with moments on uranium, plutonium or americium ran from 6% too small to 15% too large.", "The ground state's moments on neptunium are the spins alone, without the orbital moments that spin–orbit coupling brings. The real moments on neptunium, and their order, may be quite different, and in many such metals they vanish.", "DFT can miss strong correlation in the 5f bands of neptunium, so the real states at the Fermi level may be quite different.", "r²SCAN can give a metal moments that are too large, or that the real one lacks, and can choose the wrong order."], "caution": "The crystal's structure or ground state is in some doubt; see the notes after the results.", "structure": {"cell": {"a": 3.923, "c": 7.831}, "sites": [["Np", "2d", "1/3", "2/3", 0.2445], ["As", "1a", 0, 0, 0], ["H", "2d", "1/3", "2/3", 0.7462], ["Se", "1b", 0, 0, 0.5]], "relaxed_in": "r²SCAN", "starting_structure": "a calculated one from the Alexandria database"}, "ground_state": {"method": "r²SCAN", "program": "dft", "energy_above_hull_meV_per_atom": 0, "magnetic_order": "ferromagnetic", "kind_of_order_is_decided_in_this_method": false}, "notes_on_the_results": {"notes": ["It was stopped before it finished.", "The remaining notes are on the crystal's structure and ground state.", "The magnetic order is undecided, since an order that lay near or below parallel spins in rougher runs has no final run on this structure."]}, "run_times": {"this_calculation": ["r²SCAN single point with electric field gradients, with its SCF unconverged, 4 runs (24 atoms, spin-polarised): from 21 min to 2.6 h (both of those: 480 k-points) on 16 vCPUs, summing to 4.0 h.", "r²SCAN single point with electric field gradients, out of memory (24 atoms, 480 k-points, spin-polarised): 3 s on 32 vCPUs (Intel Xeon).", "r²SCAN single point with electric field gradients (24 atoms, 240 k-points, spin-polarised): 70 min on 32 vCPUs (Intel Xeon).", "Together these used 101 vCPU-hours."]}}